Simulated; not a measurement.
{"formula": "ScZrN", "space_group": "P-6m2", "property": "Bader charges", "method": {"name": "r²SCAN, with Bader's analysis of the density", "program": "our DFT code", "known_error": "In our tests on over 100 crystals, our DFT code's and VASP's mean charges of an element differed by 0.01 e in the median, and by about 0.3 e at most, in perchlorates, where our DFT code's match a calculation with all the electrons."}, "notes": ["Sites are numbered by element in the order of the structure's list, and are given only where an element's atoms differ by 0.05 e or more.", "A Bader charge is not an oxidation state: in a salt it's usually smaller, and in an alloy it also counts how the atoms share the space.", "Our own script averages the atoms' charges, and gives any maximum of the density on a bond between two like atoms of a non-metal or metalloid to those atoms.", "Electrons between the atoms, as in an electride, count as an atom's unless the density has a maximum there."], "structure": {"cell": {"a": 3.188, "c": 10.854}, "sites": [["Sc", "2g", 0, 0, 0.2371], ["Zr", "1c", "1/3", "2/3", 0], ["Zr", "1d", "1/3", "2/3", 0.5], ["N", "2i", "2/3", "1/3", 0.1308]], "relaxed_in": "r²SCAN", "starting_structure": "a calculated one from the Alexandria database"}, "values": {"mean_charges_e": {"Sc": 1.53, "Zr": 0.4, "N": -1.93}, "charges_of_unlike_sites_e": {"Zr1": 1.74, "Zr2": -0.93}, "mean_basin_volumes_Å3": {"Sc": 11.5, "Zr": 23.1, "N": 13.2}}, "ground_state": {"method": "r²SCAN", "program": "our DFT code", "energy_above_hull_meV_per_atom": 86, "magnetic_order": "none"}, "run_times": {"this_property": ["Our DFT code, r²SCAN single point with Bader charges (6 atoms, 1,280 k-points): 13 s on 4 vCPUs (AMD EPYC)."]}}